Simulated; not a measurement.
{"formula": "TaCo2Ir", "space_group": "I-4m2", "property": "magnetic ground state among collinear orders", "method": {"name": "r²SCAN", "program": "dft", "known_error": "On metals of V to Ni other than oxides and halides in our tests, it told rightly whether a magnet has a net moment or is an antiferromagnet in 82 of 96, made strong magnets' net moments 14% too large on average, and gave moments to 13 of 22 that have no magnetic order. Its competing phases and elements may have used any of our builds. Put on one zero, their energies agreed within 0.13 meV per atom in nine of ten, but about one magnetic run in fifty ended in another state."}, "notes": ["The moments are spins alone, and a site's is that within a sphere whose radius is about 0.4 of its atom's shortest bond.", "A label such as Co1 counts that element's sites, in the structure's order.", "The values with spin–orbit coupling rest on a further run, with no atom moved and the spins started along c. All the others leave it out.", "Moments that are too large can reverse the polarisation's sign, as they do in iron.", "r²SCAN puts the magnetic metals Cr, Fe and Co too low in energy beside many of their compounds, so one that has been made can seem unstable, most of all where that element is among its competing phases.", "In our tests r²SCAN made most magnetic metals' net moments too large, a few by over half. A weak moment can be several times too large, and even a large one may not be real."], "caution": "Some of these results are doubtful; see the notes after them.", "values": {"magnetic_order": "ferromagnetic", "kind_of_order_is_decided_in_this_method": true, "net_moment_μB_per_formula_unit": 2.64, "magnetisation_T": 0.58, "site_moments_μB": {"Ta": -0.21, "Co1": 1.62, "Co2": 1.39, "Ir": 0.16}, "spin_polarisation_at_fermi_level_percent": -42, "with_spin_orbit": {"sizes_of_spin_moments_μB": {"Ta": 0.2, "Co": {"from": 1.37, "to": 1.6}, "Ir": 0.15}, "net_spin_moment_μB_per_formula_unit": 2.62}, "without_it_on_the_same_k_points": {"sizes_of_spin_moments_μB": {"Ta": 0.21, "Co": {"from": 1.39, "to": 1.62}, "Ir": 0.16}, "net_spin_moment_μB_per_formula_unit": 2.64}, "list_of_orders": [{"order": "parallel spins", "energy_meV_per_magnetic_atom": 0}, {"order": "spins opposed in 1/4 of the Co1–Co2 pairs at 2.66 Å, half of the Co1–Co1 pairs at 3.75 Å and half of the Co1–Co2 pairs at 4.60 Å", "energy_meV_per_magnetic_atom": 48}, {"order": "spins opposed in half of the Co1–Co2 pairs at 2.66 Å, all of the Co1–Co1 pairs at 3.75 Å and half of the Co1–Co2 pairs at 4.60 Å", "energy_meV_per_magnetic_atom": 69}]}, "structure": {"cell": {"a": 3.745, "c": 7.592}, "sites": [["Ta", "2a", 0, 0, 0], ["Co", "2b", 0, 0, 0.5], ["Co", "2c", 0, 0.5, 0.25], ["Ir", "2d", 0, 0.5, 0.75]], "relaxed_in": "r²SCAN", "starting_structure": "a calculated one from the Alexandria database"}, "ground_state": {"method": "r²SCAN", "program": "dft", "energy_above_hull_meV_per_atom": 53}, "notes_on_the_results": {"notes": ["By their coarse meshes of k-points, the list's energies can be several meV off.", "The polarisation is averaged over about 0.1 eV, and is negative since it favours the minority spin.", "Another structure of this formula, one from Alexandria in space group P4/mmm, lies 41 meV per atom below the crystal.", "This is the lowest state found from 11 collinear starts. The list's distances and energies, per Co, are from rougher runs with fewer k-points, on the structure relaxed from parallel spins. With the two compared states relaxed and with the full k-points, the best other state of short period (spins opposed in 1/4 of the Co1–Co2 pairs at 2.66 Å, half of Co1–Co1 at 3.75 Å and 3/4 of Co1–Co2 at 4.60 Å) lies 59 meV per Co higher. An order that turns over less often, as with two layers up and two down, or unevenly, as with one spin in four, lies closer to parallel spins, at +45 meV per Co with the full k-points, but isn't counted as the best other state. The list leaves out further states, from +70 up."]}}